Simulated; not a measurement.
{"formula": "Rb4YI7", "space_group": "C2/m", "property": "electric field gradients and quadrupole couplings", "method": {"name": "r²SCAN+rVV10", "program": "dft", "known_error": "In our tests on 74 crystals, 83 quadrupole couplings of various elements lay typically 10% from the measured ones, and within 25% four times in five, though small ones can be far off."}, "notes": ["The gradients are for atoms at rest. Vzz is the tensor's principal value of largest size. A coupling is the size of eQVzz/h, for the isotope's tabulated quadrupole moment Q (Stone, IAEA, INDC(NDS)-0833, 2021). A site's number counts its element's sites in the structure's order.", "Spin–orbit coupling is left out, which can move the gradients at and beside I. In our tests it moved some heavy elements' by next to nothing, and Bi's in Bi₂Se₃ by over half.", "The remaining notes are on the crystal's structure and ground state.", "The gap of a halide in r²SCAN+rVV10 is typically 25 to 35% too narrow, by our tests.", "With spin–orbit coupling a gap in r²SCAN+rVV10 is usually too narrow, so it needn't be nearer the real one than the gap without."], "caution": "Some of these results are doubtful; see the notes after them.", "structure": {"cell": {"a": 17.953, "b": 5.98, "c": 11.994, "beta": 107.86}, "sites": [["Rb", "4i", 0.2518, 0, 0.6834], ["Rb", "4i", 0.4785, 0, 0.2888], ["Y", "2a", 0, 0, 0], ["I", "2b", 0, 0.5, 0], ["I", "4i", 0.1333, 0, 0.8955], ["I", "4i", 0.1095, 0, 0.2455], ["I", "4i", 0.3512, 0, 0.4591]], "relaxed_in": "r²SCAN+rVV10", "starting_structure": "a calculated one from the Alexandria database"}, "values": {"sites": {"Rb1": {"Vzz_1e21_V_per_m2": 2.07, "asymmetry": 0.92, "isotope": "87Rb", "quadrupole_coupling_size_MHz": 6.68, "highest_NQR_line_MHz": 3.78}, "Rb2": {"Vzz_1e21_V_per_m2": 2.17, "asymmetry": 0.38, "isotope": "87Rb", "quadrupole_coupling_size_MHz": 7.0, "highest_NQR_line_MHz": 3.58}, "Y": {"Vzz_1e21_V_per_m2": 5.32, "asymmetry": 0.47}, "I1": {"Vzz_1e21_V_per_m2": 23.4, "asymmetry": 0.24, "Vzz_axis": "along b (towards a neighbouring Y)", "isotope": "127I", "quadrupole_coupling_size_MHz": 389, "highest_NQR_line_MHz": 115}, "I2": {"Vzz_1e21_V_per_m2": 15.9, "asymmetry": 0.41, "Vzz_axis": "towards a neighbouring Y", "isotope": "127I", "quadrupole_coupling_size_MHz": 264, "highest_NQR_line_MHz": 76.7}, "I3": {"Vzz_1e21_V_per_m2": -10.2, "asymmetry": 1.0, "isotope": "127I", "quadrupole_coupling_size_MHz": 170, "highest_NQR_line_MHz": 45.0}, "I4": {"Vzz_1e21_V_per_m2": 1.71, "asymmetry": 0.99, "isotope": "127I", "quadrupole_coupling_size_MHz": 28.5, "highest_NQR_line_MHz": 7.55}}}, "ground_state": {"method": "r²SCAN+rVV10", "program": "dft", "energy_above_hull_meV_per_atom": 77, "magnetic_order": "none"}, "notes_on_the_results": {"notes": ["By Löwdin's projections, I1's p orbital along the axis of Vzz holds 1.68 electrons, and the two across it 1.87 each on average; I2's p orbital along the axis of Vzz holds 1.76 electrons, and the two across it 1.89 each on average; I3's p orbital along the axis of Vzz holds 1.89 electrons, and the two across it 1.81 each on average. These counts move charge from anions to cations, so they compare only between sites with like neighbours, and to about 0.03 electron. In our tests an imbalance of under 0.2 electron followed the gradient poorly.", "Where the asymmetry is near 1, Vzz's sign and axis say little."]}, "run_times": {"this_property": ["r²SCAN+rVV10 single point with electric field gradients (12 atoms, 80 k-points): 18 s on 16 vCPUs (Intel Xeon).", "r²SCAN+rVV10 single point (12 atoms, 80 k-points): 47 s on 16 vCPUs (Intel Xeon).", "Together these used 17 vCPU-minutes."]}}